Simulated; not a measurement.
{"formula": "CaPtO3", "space_group": "Cmcm", "property": "relaxed structure and formation energy", "method": {"name": "r²SCAN", "program": "our DFT code", "known_error": "On oxides and halides in our tests, it missed measured formation enthalpies by 0.07 eV per atom and volumes by 1% on average. Its competing phases and elements may have used any of our builds. Put on one zero, their energies agreed within 0.13 meV per atom in nine of ten, but about one magnetic run in fifty ended in another state."}, "notes": ["A learned potential took the relaxation's first steps, and DFT finished it. No distortion of lower symmetry was looked for, except any that an order of spins or orbitals brings, so the crystal may be unstable against one.", "The values with spin–orbit coupling rest on a further run, with no atom moved. All the others leave it out. In our tests on six compounds, our DFT code and VASP differed by 0.01 eV per atom on average in the coupling's effect on the formation energy.", "The hull is built from a list of measured and predicted phases of these elements, in the same method. Most of those were relaxed by a learned potential and then loosely by DFT, which in a few left the potential's cell as it was.", "In our tests the cohesive energies of 22 transition metals missed by 0.4 eV per atom on average, and a compound carries its elements' errors in proportion.", "A label such as O1 counts that element's sites, in the structure's order.", "The measured crystal that matches it was made under high pressure, and may be only metastable at normal pressure.", "The formation energy is relative to fcc Ca, fcc Pt and O₂ molecules.", "Our list of phases has no other structure of this formula, so none was compared.", "In our tests on compounds of Rh, Ir, Pd, Pt or Au with oxygen or a halogen, the gap in r²SCAN was typically 30 to 50% narrower than HSE06's, which may itself be too wide."], "structure": {"cell": {"a": 3.142, "b": 9.892, "c": 7.35}, "sites": [["Ca", "4c", 0, 0.2496, 0.25], ["Pt", "4a", 0, 0, 0], ["O", "4c", 0, 0.9168, 0.25], ["O", "8f", 0, 0.372, 0.5473]], "relaxed_in": "r²SCAN", "before_relaxation": {"source": "a measured one from the Crystallography Open Database", "space_group": "Cmcm", "cell": {"a": 3.126, "b": 9.92, "c": 7.351}, "sites": [["Ca", "4c", 0, 0.25, 0.25], ["Pt", "4a", 0, 0, 0], ["O", "4c", 0, 0.9253, 0.25], ["O", "8f", 0, 0.377, 0.5451]]}}, "values": {"formation_energy_eV_per_atom": -1.793, "energy_above_hull_meV_per_atom": 0, "cohesive_energy_eV_per_atom": 5.05, "band_gap_eV": 1.67, "gap_is_direct": false, "least_direct_gap_eV": 1.77, "density_g_per_cm3": 8.23, "volume_Å3_per_atom": 11.42, "magnetic_order": "none", "formation_energy_with_spin_orbit_eV_per_atom": -1.811, "band_gap_with_spin_orbit_eV": 1.71, "least_direct_gap_with_spin_orbit_eV": 1.78, "dimensions_of_bonding": 3, "is_polar": false, "nearest_neighbours_Å": {"Pt–O": 2.01, "Ca–O": 2.28}, "neighbours": {"Ca": "8 O (2 at 2.28, 4 at 2.48 and 2 at 2.50 Å) [1 more O at 3.29 Å]", "Pt": "6 O (2 at 2.01 and 4 at 2.05 Å) [PtO₆ octahedron, angles 80 to 100°]", "O1": "2 Pt at 2.01 Å (132° apart) and 2 Ca at 2.28 Å", "O2": "2 Pt at 2.05 Å (100° apart) and 3 Ca (2 at 2.48 and 1 at 2.50 Å)"}, "shortest_distances_of_other_pairs_Å": {"Ca–Pt": 3.08, "Ca–Ca": 3.14, "Pt–Pt": 3.14}, "lowest_mixture_of_other_formulas": [{"formula": "Ca2Pt3O8", "space_group": "R-3m", "share_of_atoms": 0.65, "formation_energy_eV_per_atom": -1.543, "structure_is_from": "the Materials Project"}, {"formula": "Ca2PtO4", "space_group": "Pbam", "share_of_atoms": 0.35, "formation_energy_eV_per_atom": -2.213, "structure_is_from": "OQMD"}], "energy_above_that_mixture_meV_per_atom": -16}, "measured": ["Measured at an unlisted temperature: a = 3.126 Å, b = 9.920 Å and c = 7.351 Å (Ohgushi et al., Physics and Chemistry of Minerals, 2008; COD 9010961). That crystal was made under high pressure. The relaxed volume is 0.2% larger. In the measured cell, the relaxed fractional coordinates put every atom within 0.09 Å of its measured place.", "Measured: volume 11.40 Å³/atom (diffraction)."], "notes_on_the_results": {"notes": ["Through its 8 O, Ca shares faces with 2 Ca, edges with 4 Ca and 6 Pt, and corners with 4 Pt. Through its 6 O, Pt shares edges with 6 Ca and 2 Pt, and corners with 4 Ca and 2 Pt (Pt–O–Pt 132°).", "The relaxed crystal is itself among the listed phases, one from the Materials Project, and the Materials Project or the COD lists a sample in its space group.", "No moments survive from a start with parallel spins.", "The band gap is indirect, from a point near k = (0.45, 1, 0) to a point near k = (0.34, 1, 0.3). The least direct gap lies at a point near k = (0.37, 1, 0). Here k is in the reciprocal axes of the conventional cell."]}, "run_times": {"relaxation_and_ground_state": ["Our DFT code, r²SCAN single point, 3 runs (10 atoms): from 6 s (81 k-points) to 12 s (400 k-points) on 4 vCPUs (AMD EPYC), summing to 29 s.", "Our DFT code, r²SCAN relaxation (10 atoms, 96 k-points, 6 steps): 10 s on 4 vCPUs (AMD EPYC).", "Our DFT code, r²SCAN single point with band energies, 2 runs (10 atoms, 96 k-points): 10 s (bands at 31 k-points) and 13 s (bands at 101 k-points) on 4 vCPUs (AMD EPYC).", "Our DFT code, r²SCAN+SOC single point with band energies (10 atoms, 81 k-points, bands at 14 k-points): 17 s on 4 vCPUs (AMD EPYC).", "Together these used 5.3 vCPU-minutes."]}}